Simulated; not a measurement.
{"formula": "Ba2MgB6O12", "space_group": "R-3", "property": "point defect", "of": {"defect": "Si on B's site"}, "method": {"name": "HSE06 supercell at one k-point, with the atoms held where r²SCAN left them after a search in PBEsol, and corrected for its size", "program": "VASP 6.6.1, with our DFT code for the band gap and the permittivities, and pydefect 0.10.1 for the correction"}, "notes": ["Charges from +1 to −1 were calculated, in a supercell of 84 atoms whose images lie 9.9 Å apart. There, at one mean-value k-point, away from Γ, VASP relaxed nine defect structures with PBEsol, and then, with r²SCAN, the best at each charge that the defect held. A relaxation stops, often at its first step in the second functional, once it is predicted to gain under 4 meV more in the first or 8 meV in the second, and that gain is counted. One that runs out of steps may have up to 50 meV left. The size correction (after Kumagai and Oba) uses a static permittivity of 6.5 to 7.8 by axis.", "Only the nearest neighbours are listed, so longer bonds may be left out.", "The remaining notes are on the crystal's structure and ground state.", "The gap in r²SCAN is typically 20 to 30% too narrow, by our tests."], "caution": "Some of these results are doubtful; see the notes after them.", "structure": {"cell": {"a": 7.079, "c": 16.611}, "sites": [["Ba", "6c", 0, 0, 0.2114], ["Mg", "3a", 0, 0, 0], ["B", "18f", 0.0563, 0.2245, 0.5885], ["O", "18f", 0.005, 0.7674, 0.0794], ["O", "18f", 0.0534, 0.2153, 0.4113]], "relaxed_in": "r²SCAN", "starting_structure": "a measured one from the Crystallography Open Database"}, "values": {"host_band_gap_eV": 7.19, "stable_charges": [1, -1], "transition_levels": [{"charges": "+1/-1", "above_valence_band_eV": 4.36, "below_conduction_band_eV": 2.84}]}, "ground_state": {"method": "r²SCAN", "program": "our DFT code", "energy_above_hull_meV_per_atom": 0, "magnetic_order": "none"}, "notes_on_the_results": {"notes": ["VASP then ran HSE06 on three of the defect's structures and on the perfect cell, with the atoms held. Those are the states that were stable in r²SCAN or might become so, and the hybrid hasn't tested any other charge. The valence-band top is the perfect cell's highest level, moved by r²SCAN's step from its k-point to the true top, and the gap of 7.2 eV is HSE06's by our DFT code.", "As the Fermi level rises through the gap, the defect's charge goes from +1 to −1. (+1/−1) lies 4.36 eV above the valence-band top and 2.84 eV below the conduction-band bottom. It takes more than one electron at once (negative U), and there the charge 0 lies 0.41 eV higher.", "Counting from the valence-band top, the study from r²SCAN's energies, in the same gap, has (+1/−1) at 4.34 eV.", "At a charge of +1, it has 4 O at 1.55 to 1.77 Å, where B had 3 O at 1.32 to 1.41 Å, and lies 0.5 Å off the site, and one O atom has moved 0.7 Å towards the defect's site. At a charge of −1, it has 3 O at 1.60 to 1.70 Å, where B had 3 O at 1.32 to 1.41 Å, and lies 0.6 Å off the site.", "HSE06 often makes so wide a gap too narrow, by a few tenths of an eV or, in the widest, by over 2 eV, so levels may lie further from one edge or both than is given, and one just inside the true gap may be missed."], "on_the_method": {"known_error": "Twenty donors' levels were 0.13 eV from measured ones on average, but the eight deeper than 0.1 eV were 0.3 off and the worst 1.2."}}, "run_times": {"this_property": ["Our DFT code, r²SCAN single point (21 atoms, 50 k-points): 8 s on 4 vCPUs (AMD EPYC).", "Our DFT code, HSE06 single point with band energies (21 atoms, 3×3×3 k-mesh, bands at 2 k-points): 46 s on 16 vCPUs (AMD EPYC).", "Our DFT code, r²SCAN single point with band energies (21 atoms, 80 k-points, bands at 4 k-points): 15 s on 4 vCPUs (AMD EPYC).", "Our DFT code, r²SCAN DFPT Γ-point phonons, permittivity and Born charges with their ground state (21 atoms, 50 k-points, further k-points of its own for the field's response): 28 s on 16 vCPUs (AMD EPYC).", "pydefect, finite-size charge corrections, 10 runs: 2 to 3 s each on 4 vCPUs, summing to 25 s.", "Its runs, timed or not, include those on the perfect crystal, and the semilocal search for the defect's structures."]}}